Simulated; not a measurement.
{"formula": "BaMoO4", "space_group": "C2/m", "property": "surface energy and band edges", "of": {"face": "(0 0 1)", "terminations": ["BaO2 (out of BaO3), with 2 O at 0.12 Å beneath it as cut", "O (out of BaO3), with O at 1.32 Å beneath it as cut"]}, "method": {"name": "r²SCAN on a slab, with HSE06 for the band edges that are marked so", "program": "dft", "known_error": "In our tests on ten faces, ionisation energies were on average 0.4 eV off in HSE06 and 0.8 in r²SCAN, and up to 1.1 and 1.7 too low (MgO), and seven faces' affinities 0.3 and 0.4 eV off on average, and up to 0.9 and 1.2; the surface energy is untested."}, "notes": ["The band edges are the crystal's own, and leave out the face's states in the gap, which either side may hold.", "The cut shares one plane's atoms unevenly between the two sides, and a face that ends in a whole plane can have very different values.", "The cut breaks 13.1 Ba–O (2.64 to 2.98 Å) bonds per nm², for the two new faces together.", "The slab's two sides differ, so its energy and stress are their means, and any pair of numbers is in the order of the terminations.", "The slab is bare and stoichiometric. A learned potential (PET-OMat) chose its cut and starting positions, from which r²SCAN relaxed it, with its middle held. A reconstruction may have been missed.", "The remaining notes are on the crystal's structure and ground state.", "In a wide-gap oxide of Ti, V, Nb, Ta, Mo or W, the gap in r²SCAN is typically 0 to 15% below the measured edge of absorption, by our tests."], "caution": "Some of these results are doubtful; see the notes after them.", "structure": {"cell": {"a": 10.31, "b": 11.833, "c": 7.429, "beta": 83.18}, "sites": [["Ba", "4g", 0, 0.1971, 0], ["Ba", "4i", 0.3182, 0, 0.3434], ["Mo", "4h", 0, 0.207, 0.5], ["Mo", "4i", 0.2991, 0, 0.8743], ["O", "4i", 0.1309, 0, -0.1541], ["O", "4i", 0.4007, 0, 0.6667], ["O", "8j", 0.1023, 0.1259, 0.3418], ["O", "8j", 0.0912, 0.2875, 0.6417], ["O", "8j", 0.1686, 0.3797, -0.0029]], "relaxed_in": "r²SCAN", "starting_structure": "a guess, made by putting other elements into another crystal's structure, and relaxing or resizing it with learned potentials", "slab": {"atoms": 72, "thickness_A": 22.1, "surface_cell": {"a": 7.85, "b": 7.85, "gamma": 82.1}}}, "values": {"mean_surface_energy_J_per_m2": null, "ionisation_energy_eV": [6.63, 7.85], "electron_affinity_eV": [2.34, 3.56], "ionisation_energy_hse06_eV": [7.37, 8.61], "electron_affinity_hse06_eV": [1.98, 3.22], "filled_surface_states_above_valence_top_eV": 0.24, "mean_tensile_surface_stress_averaged_over_directions_N_per_m": 0.9, "outer_atoms_move_out_from_slab_middle_A": [{"Ba": 0.19, "O": -0.05}, {"O": 0.18}]}, "ground_state": {"method": "r²SCAN", "program": "dft", "energy_above_hull_meV_per_atom": 65, "magnetic_order": "none"}, "notes_on_the_results": {"notes": ["Relaxed in a learned potential, the crystal would itself distort in this face's cell. That may have lowered the surface energy by up to 0.04 J/m², so it isn't given as a value. The slab's free planes may have distorted too, so its other values are less sure.", "Relaxing moves O atoms by up to 1.4 Å, so the values are of a face that has rearranged, and may no longer end as it was cut.", "The surface stress isn't converged with thickness: a thinner slab gives 0.4 N/m.", "The remaining notes are on the crystal's structure and ground state.", "The crystal's relaxation moved far from the starting structure.", "The crystal lies 65 meV per atom above another structure of this formula, a measured one (COD 2300459) in space group I4_1/a."]}, "run_times": {"this_property": ["The learned potential PET-OMat, first guess at the structure, which DFT may not use (24 atoms): 14 s on 4 vCPUs (AMD EPYC).", "The learned potential PET-OMat, screening and relaxations of candidate slabs, 4 runs (at most 128 atoms): from 2.7 min (1 face) to 13 min (13 faces) on 16 vCPUs, summing to 29 min.", "r²SCAN relaxation in a fixed cell, 8 runs (cell with vacuum): from 22 s (48 atoms, 6 k-points, 5 steps) to 3.1 min (72 atoms, 9 k-points, 12 steps) on 16 vCPUs, summing to 8.8 min.", "r²SCAN single point, 11 runs (cell with vacuum): from 12 s (48 atoms, 6 k-points) to 2.1 min (120 atoms, 6 k-points) on 16 vCPUs, summing to 8.1 min.", "r²SCAN single point, 4 runs: from 22 s (24 atoms, 36 k-points) to 43 s (48 atoms, 4 k-points, cell with vacuum) on 4 vCPUs (Intel Xeon), summing to 2.2 min.", "r²SCAN single point with band energies, 4 runs (cell with vacuum): from 52 s (72 atoms, 9 k-points, bands at 13 k-points) to 4.5 min (120 atoms, 6 k-points, bands at 17 k-points) on 16 vCPUs, summing to 9.3 min.", "r²SCAN single point with band energies, 2 runs (24 atoms, bands at 1 k-point): 14 s (18 k-points) and 16 s (16 k-points) on 4 vCPUs (Intel Xeon).", "HSE06 single point, 4 runs: from 23 s (24 atoms, 18 k-points) to 2.1 min (48 atoms, 4 k-points, cell with vacuum) on 16 vCPUs, summing to 4.8 min.", "Together these used 16 vCPU-hours.", "These runs were for 4 cuts of its faces together."]}}